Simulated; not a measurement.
{"series": "As on Sn's site in different crystals", "what_changes": "the host, in order of its band gap", "about": "These values are gathered from the members' own records, and the series may have further members that aren't given here. A pair of members is compared in the methods that have both. The methods disagree on it if two put it in opposite orders, each by more than any stated margin, and it's otherwise too close to tell if one is within that margin. Signs are counted likewise. A percentage is null where the mean size is within the margin. Agreement between methods doesn't show that they're right.", "quantities": [{"quantity": "the donor level, at which it stops being positive, in eV below the conduction-band bottom", "methods_and_checks": ["Each member is one guest atom in a supercell at one k-point, corrected for the cell's size, and usually by a larger cell in r²SCAN, which in narrow gaps has four. With VASP its structures were searched for in PBEsol and relaxed in r²SCAN, with rVV10 where that is named. The hybrids HSE06 and DD-RSH-CAM, in our DFT code, start mainly from those and from each other's, and r²SCAN's levels are set against HSE06's band edges, so the three aren't independent. Spin–orbit coupling is left out. Where an element has several sites, members may be on different ones. A value that isn't settled is left out, and the members' own records have further doubts. On 104 measured levels r²SCAN was 14% of the gap off on average, which passed our mark. It missed on 3d metals on a site and in Ge. On 105 measured levels HSE06 was 13% of the gap off on average, which passed our mark. It missed on 3d metals on a site, on interstitials and in Ge. On 98 measured levels DD-RSH-CAM was 16% of the gap off on average, which passed our mark. It missed on 3d metals on a site, on interstitials, in Ge, on single acceptors, on interstitial hydrogen and on 3d metals. The tests of the method as it's run here weren't blind: the calculation, and our rules for which values count, were refined after results on those cases had been seen, though nothing was fitted to them. In earlier blind tests against measurement, all three passed our mark on hydrogen and missed it on single donors, and r²SCAN passed it on 3d metals and missed it on single acceptors. A level in the gap is never negative, so the tally of signs says nothing here."], "members": [{"member": "SnO (P4/nmm)", "note": "A hydrogen-like model gives it in each method.", "r²SCAN+rVV10": 0.01, "HSE06": 0.01, "DD-RSH-CAM": 0.01}, {"member": "SnO2 (P4_2/mnm)", "note": "A hydrogen-like model gives it in each method.", "r²SCAN": 0.02, "HSE06": 0.03, "DD-RSH-CAM": 0.03}, {"member": "Zn2SnO4 (P4_122)", "note": "It is (+1/−1) in DD-RSH-CAM. A hydrogen-like model gives it in HSE06. It isn't settled in r²SCAN.", "HSE06": 0.03, "DD-RSH-CAM": 0.16}], "agreement": {"margin": 0.05, "all methods": {"on_each_member's_sign": {"agree": 0, "disagree": 0, "too_close_to_tell": 3}, "on_each_pair's_order": {"agree": 0, "disagree": 0, "too_close_to_tell": 3}}, "DD-RSH-CAM against HSE06": {"on_each_member's_sign": {"agree": 0, "disagree": 0, "too_close_to_tell": 3}, "on_each_pair's_order": {"agree": 0, "disagree": 0, "too_close_to_tell": 3}, "mean_difference": 0.0433, "mean_absolute_difference_as_percent_of_the_mean_size": null, "mean_absolute_difference_in_changes_between_members_as_percent_of_their_mean_size": null}}}, {"quantity": "formation energy from the elements at 0 K, with the Fermi level in mid-gap, in eV", "methods_and_checks": ["The guest comes from its element at 0 K, and any atom that it replaces returns to its own, so no compound limits their chemical potentials. The Fermi level is in the middle of HSE06's gap, and each method has its own lowest charge there. The elements have r²SCAN's structures and magnetic orders in each method, but for weak moments and moves worth under 0.05 eV, and any change that r²SCAN found in a larger supercell is added in each. Unless it's noted otherwise, the r²SCAN and rev-vdW-DF2 values are VASP's, shifted by our DFT code's difference from it on single points in r²SCAN. The HSE06 value comes from the same code and supercells as its levels, with no dispersion forces. The rev-vdW-DF2 value comes from single points in VASP on r²SCAN's structures and spins, at each charge within 0.5 eV of the lowest in r²SCAN. HSE06's and rev-vdW-DF2's formation energies haven't been checked against measurements."], "members": [{"member": "SnO (P4/nmm)", "r²SCAN+rVV10": 1.76, "HSE06": 1.51, "rev-vdW-DF2": 1.55}, {"member": "SnO2 (P4_2/mnm)", "r²SCAN": 1.52, "HSE06": 1.38, "rev-vdW-DF2": 1.04}, {"member": "Zn2SnO4 (P4_122)", "r²SCAN": 0.91, "HSE06": 0.59, "rev-vdW-DF2": 0.64}], "agreement": {"margin": 0.1, "all methods": {"on_each_member's_sign": {"agree": 3, "disagree": 0}, "on_each_pair's_order": {"agree": 3, "disagree": 0}}, "rev-vdW-DF2 against HSE06": {"on_each_member's_sign": {"agree": 3, "disagree": 0}, "on_each_pair's_order": {"agree": 3, "disagree": 0}, "mean_difference": -0.0833, "mean_absolute_difference_as_percent_of_the_mean_size": 12.4, "mean_absolute_difference_in_changes_between_members_as_percent_of_their_mean_size": 42.4}, "r²SCAN against HSE06": {"on_each_member's_sign": {"agree": 2, "disagree": 0}, "on_each_pair's_order": {"agree": 1, "disagree": 0}, "mean_difference": 0.23, "mean_absolute_difference_as_percent_of_the_mean_size": 23.4, "mean_absolute_difference_in_changes_between_members_as_percent_of_their_mean_size": 22.8}}}]}